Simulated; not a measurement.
{"material": "amorphous Hf₅₄Si₂₄Ta₂₂ oxide", "family": "amorphous high-κ oxides", "design": {"base": "Hf", "second": "Si", "second_percent": 24, "third": "Ta", "third_percent": 22, "fourth": null, "fourth_percent": 0, "nitrogen": 0}, "nominal_atomic_percent": {"Hf": 17.36, "O": 67.85, "Si": 7.72, "Ta": 7.07}, "method": "One cell of this glass, which learned potentials quenched from the melt and DFT then relaxed. One cell's values scatter about the glass's. Springs kept the hot anions from pairing. So fast a quench leaves more disorder than a real glass has, and the composition may really crystallise or unmix. VASP then calculated the cells in r²SCAN+rVV10 at one k-point, without spin. A cell counts as relaxed if no force is over 0.15 eV/Å. A learned potential proposes how the ions follow a strain or a field, and directions in which it slides are pinned. That can leave one cell's modulus a fifth too high. The moduli are Voigt's averages, an upper bound. Neighbours are counted within 1.32 times the cation's usual distance to its three nearest anions, and their means are over the cations. The mean bond length averages each kind of bond's median. The formation energy is from the elements' crystals and molecules, whose runs had their own cutoff and k-meshes, with no correction. The electrons' responses are plain r²SCAN's. The spectrum is of independent electrons on a finer mesh, with the empty bands raised by HSE06's shift. Tauc's line is fitted where α is 30,000 to 200,000 per cm, and no gap is given where it ends well below the cells' lowest transitions. The index is at 633 nm, from ε∞ in a finite field, with that spectrum's dispersion.", "check_against_measurements": {"summary": "Against measurements on dense films and bulk glasses of oxides and oxynitrides, this method's mean error, and its root-mean-square error in a change, were: density 1% low and 5% (45 cases); Young's modulus 18% low and 21% (29 cases); index 1% high and 3% (34 cases); dielectric constant κ 3% low and 37% (76 cases); Tauc gap 13% low and 23% (31 cases, and 1 with no value). Over amorphous materials of all sorts, they were 1% high and 2% for 50 bond lengths, and 1% high and 13% for 53 coordination numbers. No formation energy or thermal conductivity was compared.", "properties": {"density": {"bar": "met", "least_change_taken_as_resolved": "12%"}, "Young's modulus": {"bar": "missed, with an error in a change of 21% (23% among films), against a bar of 11% and 64% for predicting no change", "least_change_taken_as_resolved": "26%"}, "refractive index": {"bar": "missed, with an error in a change of 4.1% among films, against a bar of 3.5% and 19% for predicting no change", "least_change_taken_as_resolved": "7%"}, "dielectric constant κ": {"bar": "missed, with an error in a change of 37% (45% among films), against a bar of 15% and 90% for predicting no change", "least_change_taken_as_resolved": "57%"}, "Tauc gap": {"bar": "missed, with an error in a change of 23%, against a bar of 9% and 39% for predicting no change", "least_change_taken_as_resolved": "26%"}, "mean bond length": {"bar": "missed, with an error in a change of 2.7% among films, against a bar of 2% and 22% for predicting no change", "least_change_taken_as_resolved": "4%"}, "mean coordination number": {"bar": "missed, with an error in a change of 13% (15% among films), against a bar of 10% and 69% for predicting no change", "least_change_taken_as_resolved": "17%"}}}, "atoms_in_the_cell": {"Hf": 17, "O": 68, "Si": 7, "Ta": 8}, "density_g_per_cm3": 7.166, "youngs_modulus_gpa": 113.94, "mean_coordination": 5.594, "mean_bond_length_angstrom": 1.997, "formation_energy_ev_per_atom": -3.329, "static_dielectric_constant": 12.845, "refractive_index": 1.938, "tauc_gap_ev": 5.183, "bulk_modulus_gpa": 72.52, "shear_modulus_gpa": 46.013, "electronic_dielectric_constant": 3.647, "hse06_gap_between_levels_at_gamma_ev": 4.814, "failures": [], "structure_from_the_learned_potential": {"cubic_cell_side_angstrom": 11.092, "positions_angstrom": {"Hf": [[7.982, 6.32, 0.791], [2.248, 10.501, 6.309], [9.395, 0.317, 3.012], [8.203, 6.367, 7.182], [5.634, 1.266, 11.042], [8.833, 5.321, 4.115], [3.52, 1.19, 4.069], [0.607, 3.287, 3.709], [11.042, 3.865, 7.03], [2.911, 3.257, 7.045], [6.041, 3.694, 8.367], [5.273, 8.106, 5.981], [5.431, 0.744, 7.052], [4.155, 9.44, 8.893], [3.591, 10.129, 1.26], [10.69, 1.371, 8.742], [1.904, 2.03, 0.789]], "O": [[6.34, 5.852, 10.784], [0.155, 3.107, 1.219], [4.352, 4.766, 8.783], [2.393, 10.781, 4.325], [0.631, 0.946, 10.556], [1.698, 4.664, 8.101], [5.534, 0.853, 4.905], [6.833, 2.422, 6.88], [9.869, 9.8, 4.176], [9.932, 5.409, 7.826], [9.797, 8.974, 6.972], [0.599, 0.009, 7.357], [3.232, 1.331, 6.108], [5.128, 0.136, 9.044], [7.382, 10.979, 3.026], [7.714, 3.415, 3.741], [3.429, 7.422, 5.235], [1.157, 2.319, 7.825], [8.829, 1.947, 1.744], [4.538, 2.406, 7.88], [4.151, 5.855, 2.561], [0.452, 9.487, 10.314], [1.689, 10.925, 1.355], [3.611, 8.288, 1.87], [5.523, 8.338, 10.066], [5.862, 9.336, 4.542], [9.144, 1.892, 10.134], [5.694, 6.361, 5.072], [3.768, 1.24, 0.489], [9.307, 6.879, 5.354], [5.73, 10.385, 0.567], [7.153, 8.172, 6.964], [2.363, 3.432, 10.539], [6.186, 2.23, 1.664], [7.931, 6.273, 2.75], [3.692, 6.46, 10.982], [10.991, 3.409, 9.598], [9.77, 10.569, 8.796], [4.556, 7.559, 7.989], [4.311, 10.033, 6.764], [10.709, 5.126, 3.024], [10.91, 1.558, 3.55], [0.328, 7.513, 3.735], [8.075, 4.125, 1.24], [9.144, 4.973, 10.408], [2.248, 9.469, 8.173], [3.911, 4.267, 5.609], [6.683, 5.615, 8.233], [9.579, 2.453, 7.285], [7.556, 9.835, 9.882], [7.905, 4.748, 5.907], [7.255, 8.182, 0.939], [6.418, 2.706, 9.956], [2.402, 2.419, 2.834], [0.788, 5.655, 10.345], [8.664, 1.159, 4.901], [10.195, 10.634, 1.314], [4.659, 11.056, 2.86], [1.937, 5.323, 3.978], [3.212, 9.654, 10.553], [1.033, 8.897, 6.002], [7.198, 10.798, 7.272], [0.322, 7.503, 8.518], [8.718, 7.538, 8.87], [9.748, 7.231, 0.253], [1.709, 6.478, 1.681], [10.068, 3.765, 5.116], [1.383, 3.369, 5.586]], "Si": [[6.596, 9.157, 10.995], [1.316, 4.3, 9.679], [0.917, 6.185, 3.058], [3.316, 6.754, 1.455], [7.554, 2.882, 2.186], [0.376, 10.632, 0.362], [6.022, 10.756, 3.81]], "Ta": [[0.319, 9.351, 8.374], [8.349, 2.704, 5.723], [10.525, 8.444, 5.15], [5.021, 6.363, 9.586], [8.211, 9.496, 8.118], [9.611, 3.244, 0.163], [10.252, 6.501, 9.731], [3.951, 5.821, 4.487]]}}, "structure_relaxed_by_dft": {"cubic_cell_side_angstrom": 11.014, "positions_angstrom": {"Hf": [[7.892, 6.25, 0.79], [2.215, 10.524, 6.251], [9.346, 0.314, 2.97], [8.137, 6.355, 7.127], [5.582, 1.222, 10.935], [8.745, 5.278, 4.092], [3.554, 1.286, 4.062], [0.624, 3.299, 3.714], [10.987, 3.875, 7.015], [2.947, 3.302, 7.074], [6.041, 3.657, 8.319], [5.19, 8.039, 5.911], [5.382, 0.741, 7.004], [4.105, 9.37, 8.837], [3.553, 10.035, 1.293], [10.64, 1.363, 8.67], [1.885, 2.006, 0.803]], "O": [[6.257, 5.768, 10.688], [0.138, 3.108, 1.185], [4.28, 4.72, 8.584], [2.394, 10.795, 4.279], [0.63, 0.924, 10.477], [1.67, 4.698, 8.057], [5.547, 0.866, 4.879], [6.802, 2.392, 6.863], [9.838, 9.737, 4.136], [9.852, 5.405, 7.789], [9.69, 8.902, 6.915], [0.506, 0.055, 7.217], [3.265, 1.356, 6.104], [5.09, 0.126, 9.013], [7.345, 10.895, 2.977], [7.651, 3.366, 3.735], [3.389, 7.276, 5.169], [1.244, 2.312, 7.819], [8.748, 1.927, 1.713], [4.533, 2.372, 7.897], [4.15, 5.72, 2.471], [0.45, 9.371, 10.23], [1.655, 10.828, 1.364], [3.645, 8.187, 1.899], [5.541, 8.251, 9.923], [5.802, 9.261, 4.482], [9.071, 1.853, 10.035], [5.692, 6.293, 5.008], [3.717, 1.197, 0.456], [9.235, 6.838, 5.308], [5.651, 10.279, 0.592], [7.053, 8.127, 6.936], [2.361, 3.409, 10.475], [6.091, 2.197, 1.675], [7.811, 6.212, 2.746], [3.637, 6.407, 10.852], [10.905, 3.403, 9.495], [9.716, 10.479, 8.751], [4.45, 7.508, 7.894], [4.28, 9.954, 6.696], [10.612, 5.11, 3.001], [10.848, 1.563, 3.497], [0.381, 7.477, 3.721], [7.985, 4.093, 1.234], [9.043, 4.955, 10.326], [2.222, 9.596, 8.152], [3.953, 4.098, 5.462], [6.609, 5.605, 8.168], [9.539, 2.443, 7.248], [7.514, 9.838, 9.873], [7.837, 4.71, 5.896], [7.172, 8.099, 0.956], [6.409, 2.703, 9.925], [2.399, 2.449, 2.815], [0.774, 5.628, 10.319], [8.627, 1.119, 4.87], [10.092, 10.525, 1.278], [4.621, 0.009, 2.845], [1.938, 5.246, 3.906], [3.195, 9.471, 10.525], [1.044, 8.835, 6.038], [7.14, 10.744, 7.238], [0.333, 7.445, 8.438], [8.626, 7.509, 8.849], [9.674, 7.179, 0.312], [1.702, 6.444, 1.643], [9.998, 3.744, 5.096], [1.401, 3.384, 5.59]], "Si": [[6.545, 9.085, 10.929], [1.311, 4.286, 9.635], [0.915, 6.143, 3.015], [3.312, 6.681, 1.416], [7.465, 2.846, 2.175], [0.366, 10.522, 0.346], [5.985, 10.689, 3.768]], "Ta": [[0.313, 9.29, 8.271], [8.311, 2.666, 5.692], [10.47, 8.386, 5.125], [4.965, 6.308, 9.462], [8.134, 9.443, 8.1], [9.516, 3.212, 0.151], [10.182, 6.481, 9.693], [3.977, 5.695, 4.401]]}}, "run_times": ["melt and quench on the learned potential PET-MAD-S 1.6 (100 atoms): 4,284 s on 4 vCPUs (Intel Xeon).", "r²SCAN+rVV10 relaxation in VASP, 6 runs (99 to 103 atoms): 372 to 1,477 s each on 16 vCPUs (AMD EPYC, Intel Xeon).", "r²SCAN response to a field in VASP, 4 runs (99 to 103 atoms): 1,122 to 2,468 s each on 16 vCPUs (AMD EPYC, Intel Xeon).", "r²SCAN+rVV10 force constants in VASP, 4 runs (99 to 103 atoms): 664 to 814 s each on 16 vCPUs (AMD EPYC).", "r²SCAN+rVV10 elastic constants in VASP, 6 runs (99 to 103 atoms): 885 to 1,379 s each on 16 vCPUs (AMD EPYC, Intel Xeon).", "HSE06 levels in VASP, 4 runs (99 to 103 atoms): 115 to 305 s each on 16 vCPUs (AMD EPYC).", "r²SCAN optical spectrum in VASP, 4 runs (99 to 103 atoms): 574 to 1,220 s each on 16 vCPUs (AMD EPYC).", "melt and quench on the learned potential PET-MAD-S 1.6 (with VASP's single points, to correct its pressure), 5 runs (99 to 103 atoms): 6,460 to 14,265 s each on 4 vCPUs (AMD EPYC).", "r²SCAN response to a field in VASP (again, by damped steps, as the Born charges had missed their sum rule) (103 atoms): 3,026 s on 16 vCPUs (Intel Xeon)."]}